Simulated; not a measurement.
{"formula": "Dy3CuGeSe7", "space_group": "P6_3", "property": "point defect", "of": {"defect": "Cu on Dy's site"}, "method": {"name": "DD-RSH-CAM supercell at one k-point, with the atoms held where r²SCAN left them after a search in PBEsol, and corrected for its size", "program": "VASP 6.6.1, with our DFT code for the band gap and the permittivities, and pydefect 0.10.1 for the correction"}, "notes": ["Charges from 0 to −4 were calculated, in a supercell of 48 atoms whose images lie 10.2 Å apart. There, at one mean-value k-point, away from Γ, VASP relaxed 22 defect structures with PBEsol, and then, with r²SCAN, the best at each charge that the defect held. A relaxation stops, often at its first step in the second functional, once it is predicted to gain under 4 meV more in the first or 8 meV in the second, and that gain is counted. One that runs out of steps may have up to 50 meV left. The size correction (after Kumagai and Oba) uses a static permittivity of 16.3 to 16.6 by axis.", "Where Cu has a partly filled d or f shell, its levels are less sure, since its structures and spins come from semilocal functionals, and a hybrid too can misplace such a shell.", "Only the nearest neighbours are listed, so longer bonds may be left out.", "The remaining notes are on the crystal's structure and ground state.", "Dy is calculated as trivalent, with its 4f electrons held in the core, so their moment and levels are left out. Its PAW file is pslibrary's, regenerated with an added f projector that was set by agreement with VASP.", "r²SCAN puts Cu's and Ag's filled d levels too high, so such a compound's gap is typically 0.6 to 1.1 eV too narrow, and can close."], "caution": "Some of these results are doubtful; see the notes after them.", "structure": {"cell": {"a": 10.234, "c": 6.168}, "sites": [["Dy", "6c", 0.1411, 0.3574, 0], ["Cu", "2a", 0, 0, 0.4271], ["Ge", "2b", "1/3", "2/3", 0.5832], ["Se", "2b", "1/3", "2/3", 0.2031], ["Se", "6c", 0.0931, 0.5719, 0.746], ["Se", "6c", 0.107, 0.262, 0.4485]], "relaxed_in": "r²SCAN", "starting_structure": "a measured one from the Crystallography Open Database"}, "values": {"host_band_gap_eV": 2.28, "stable_charges": [0, -1, -2], "further_charges_may_be_stable": true, "transition_levels": [{"charges": "0/-1", "above_valence_band_eV": null, "below_conduction_band_eV": null}, {"charges": "-1/-2", "above_valence_band_eV": 1.57, "below_conduction_band_eV": 0.71}]}, "ground_state": {"method": "r²SCAN", "program": "our DFT code", "energy_above_hull_meV_per_atom": 7, "magnetic_order_without_4f_moments": "none"}, "notes_on_the_results": {"notes": ["VASP then ran DD-RSH-CAM on five of the defect's structures and on the perfect cell, with the atoms held. Those are the states that were stable in r²SCAN or might become so, with any other spin that lay lowest in PBEsol but that neither of the two could hold, and the hybrid hasn't tested any other charge. The valence-band top is the perfect cell's highest level, moved by r²SCAN's step from its k-point to the true top, and the gap of 2.3 eV is DD-RSH-CAM's by our DFT code. The 4f electrons of Dy are held in the core, so any band edge, level or trapping that they would bring is left out. DD-RSH-CAM's share of exact exchange falls from 100% at short range to 12% at long range, which is the inverse of the crystal's electronic permittivity, and is half way between at 0.4 Å. In our tests DD-RSH-CAM gives Cu₂O its measured gap, but makes those of CuCl, CuBr and CuI 0.5 to 0.8 eV too wide.", "As the Fermi level rises through the gap, the defect's charge goes from 0 to −1, then −2. (0/−1) isn't settled: at a charge of 0, a further hole may well be held like the one before it, but this method can't show by how much. (−1/−2) lies 1.57 eV above the valence-band top and 0.71 eV below the conduction-band bottom. It isn't known whether the defect can turn positive.", "Counting from the valence-band top, the study from r²SCAN's energies, in HSE06's gap of 2.0 eV, has (0/−1) unsettled at 0.33 eV; (−1/−2) at 1.11 eV. That puts (−1/−2) 0.92 eV below HSE06's conduction-band bottom. That study's energy at a charge of −1 isn't plain r²SCAN's, whose self-interaction tends to spread a carrier. The trapped hole's energy is taken from its orbital, as calculated in the same structure without that carrier.", "At a charge of −2, it has 4 Se at 2.38 to 3.02 Å and 1 Cu at 2.41 Å, where Dy had 7 Se at 2.84 to 3.21 Å and 1 Cu at 3.22 Å (of which 4 Se are now 3.48 to 4.54 Å away), and lies 1.6 Å off the site. At a charge of −1, with one unpaired electron and 80% of the atoms' spin on one Cu, it has 5 Se at 2.52 to 2.77 Å, where Dy had 7 Se at 2.84 to 3.21 Å and 1 Cu at 3.22 Å (of which 1 Cu is now 3.72 Å away and 3 Se are now 3.94 to 4.19 Å away), and lies 1.4 Å off the site.", "With self-interaction taken out, the study in r²SCAN traps a hole 1.11 eV from the valence-band top, at a charge of −1. Methods can differ by half an eV or more on such a carrier, even on one structure.", "These further numbers aren't settled. By DD-RSH-CAM's own states, at 0, −1, −2 and −4, (0/−1) lies 0.40 eV inside the valence band."], "on_the_method": {"known_error": "This sort of defect wasn't checked systematically, but donors' levels deeper than 0.1 eV were 0.4 eV from measured ones on average, and anion vacancies' 0.2 eV."}}, "run_times": {"this_property": ["Our DFT code, r²SCAN DFPT permittivity and Born charges with their ground state (24 atoms, 45 k-points, 288-point k-mesh for the field's response in a reduced basis): 21 min on 16 vCPUs (AMD EPYC).", "Our DFT code, RPA@r²SCAN dielectric matrix at one q-point with its ground state (24 atoms, 2 k-points, 2,334 empty bands, 100 eV screening cutoff): 2.2 min on 16 vCPUs (AMD EPYC).", "Our DFT code, DD-RSH-CAM single point (24 atoms, 45 k-points): 5.0 min on 32 vCPUs (Intel Xeon).", "Our DFT code, DD-RSH-CAM's screened stand-in single point with band energies (24 atoms, 45 k-points, bands at 2 k-points): 6.5 min on 32 vCPUs (AMD EPYC).", "Our DFT code, r²SCAN single point (24 atoms, 36 k-points): 47 s on 4 vCPUs (AMD EPYC).", "Our DFT code, HSE06 single point with band energies (24 atoms, 45 k-points, bands at 2 k-points): 5.0 min on 32 vCPUs (AMD EPYC).", "Our DFT code, r²SCAN single point with band energies (24 atoms, 45 k-points, bands at 4 k-points): 56 s on 4 vCPUs (AMD EPYC).", "Our DFT code, r²SCAN DFPT Γ-point phonons, permittivity and Born charges with their ground state (24 atoms, 45 k-points, 288-point k-mesh for the field's response in a reduced basis): 59 min on 16 vCPUs (AMD EPYC).", "pydefect, finite-size charge corrections, 35 runs: 2 to 4 s each on 4 vCPUs, summing to 96 s.", "Its runs, timed or not, include those on the perfect crystal, and the semilocal search for the defect's structures."]}}